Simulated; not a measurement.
{"formula": "ZrTiGa2", "space_group": "Pmmm", "property": "Bader charges", "method": {"name": "r²SCAN, with Bader's analysis of the density", "program": "our DFT code", "known_error": "In our tests on over 100 crystals, our DFT code's and VASP's mean charges of an element differed by 0.01 e in the median, and by about 0.3 e at most, in perchlorates, where our DFT code's match a calculation with all the electrons."}, "notes": ["A Bader charge is not an oxidation state: in a salt it's usually smaller, and in an alloy it also counts how the atoms share the space.", "Our own script averages the atoms' charges, and gives any maximum of the density on a bond between two like atoms of a non-metal or metalloid to those atoms.", "Electrons between the atoms, as in an electride, count as an atom's unless the density has a maximum there."], "caution": "The crystal's structure or ground state is in some doubt; see the notes after the results.", "structure": {"cell": {"a": 2.919, "b": 3.969, "c": 5.915}, "sites": [["Zr", "1a", 0, 0, 0], ["Ti", "1c", 0, 0, 0.5], ["Ga", "2t", 0.5, 0.5, 0.2717]], "relaxed_in": "r²SCAN", "starting_structure": "a calculated one from the Alexandria database"}, "values": {"mean_charges_e": {"Zr": 1.0, "Ti": 1.01, "Ga": -1.01}, "mean_basin_volumes_Å3": {"Zr": 16.1, "Ti": 12.2, "Ga": 20.1}}, "ground_state": {"method": "r²SCAN", "program": "our DFT code", "energy_above_hull_meV_per_atom": 92, "magnetic_order": "antiferromagnetic"}, "notes_on_the_results": {"notes": ["The remaining notes are on the crystal's structure and ground state.", "Only some starts reach its moments, and DFT often gives such a metal moments that the real one lacks, so this one's may not be real."]}, "run_times": {"this_property": ["Our DFT code, r²SCAN single point with Bader charges (8 atoms, 1,536 k-points, spin-polarised): 70 s on 16 vCPUs (Intel Xeon)."]}}